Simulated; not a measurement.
{"formula": "Rb2NaInP2", "space_group": "Ibam", "property": "orbital make-up of the electronic states", "method": {"name": "r²SCAN+rVV10, with Löwdin's projections of the states", "program": "our DFT code", "known_error": "In our tests on 61 crystals, our DFT code and VASP agreed within 0.05 eV on a centre and 1 point on a share nine times in ten, but another choice of orbitals often changes a share by 10 to 60% of itself, and typically moves a centre by 0.1 eV, or by 0.3 for an early metal's d and 0.7 for a metal's p."}, "notes": ["Our DFT code projects the states on free atoms' orbitals, made orthogonal by Löwdin's method, and our own script averages over energy, so counts and shares are approximate.", "A shell's centre is the mean energy of the middle 80% of its filled states, over all its element's atoms, and its marks are the means around their 10% and 90% points. Its count includes its share of the bonds, so a formally empty shell has one too.", "Energies are from the valence-band top, and states are counted down to −17 eV. A shell may have gaps between its marks, so its centre is a mean and needn't be a level. Weight in a distant band can pull a mark far out, and the centre too.", "The shares of the highest filled and the lowest empty state are means over any states that are degenerate with them. Those within 0.3 eV can differ, since a flatter band nearby can outweigh that state.", "These states are calculated without spin–orbit coupling, which would split In 5p and Rb 4p.", "The remaining notes are on the crystal's structure and ground state.", "The gap in r²SCAN+rVV10 is typically 20 to 30% too narrow, by our tests."], "caution": "Some of these results are doubtful; see the notes after them.", "structure": {"cell": {"a": 6.707, "b": 15.377, "c": 6.661}, "sites": [["Rb", "8j", 0.2326, 0.1763, 0], ["Na", "4a", 0, 0, 0.25], ["In", "4b", 0.5, 0, 0.25], ["P", "8j", 0.2153, 0.4057, 0]], "relaxed_in": "r²SCAN+rVV10", "starting_structure": "a calculated one, made by putting other elements into a structure from the Materials Project or the Crystallography Open Database and relaxing it with the learned potential PET-OMat"}, "values": {"filled_shells": {"Rb 4p": {"electrons_per_atom": 6.0, "centre_eV": -11.88, "lower_mark_eV": -12.1, "upper_mark_eV": -11.7}, "In 5s": {"electrons_per_atom": 1.0, "centre_eV": -5.54, "lower_mark_eV": -10.1, "upper_mark_eV": -4.0}, "In 5p": {"electrons_per_atom": 1.8, "centre_eV": null, "lower_mark_eV": null, "upper_mark_eV": -1.2}, "P 3p": {"electrons_per_atom": 4.4, "centre_eV": -1.26, "lower_mark_eV": -3.6, "upper_mark_eV": -0.3}}, "shares_within_0.3_eV_of_the_valence_band_top_percent": {"P 3p": 94, "In 5p": 1, "the rest": 6}, "shares_within_0.3_eV_of_the_conduction_band_bottom_percent": {"P 3p": 13, "In 5s": 5, "the rest": 83}, "shares_of_the_highest_filled_state_percent": {"P 3p": 95, "the rest": 4}, "shares_of_the_lowest_empty_state_percent": {"P 3p": 5, "In 5s": 4, "the rest": 91}}, "ground_state": {"method": "r²SCAN+rVV10", "program": "our DFT code", "energy_above_hull_meV_per_atom": 0, "magnetic_order": "none"}, "notes_on_the_results": {"notes": ["Part of In 5p lies far down, among the s bands, which pull its lower mark down to −9.7 eV, and can pull its centre too, which comes out at −4.20 eV, so neither is given as a value.", "The highest energy at which Rb 4p holds most of the states is −11.68 eV, and the next band begins 1.45 eV above that.", "The rest of the states lies in shells that aren't named, such as most elements' outer s, or in no orbital, as between the atoms. At the conduction-band bottom it is so large that the named shells are a poor description. Most metals' empty p shells aren't projected on, so their neighbours' counts and shares take in part of that weight."]}, "run_times": {"this_property": ["Our DFT code, r²SCAN+rVV10 single point with density of states (12 atoms, 4×4×4 k-mesh, 9×9×9 k-mesh for the density of states): 27 s on 16 vCPUs (Intel Xeon)."]}}